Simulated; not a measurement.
{"formula": "Mn2Pd6Pt", "space_group": "C2/m", "property": "Bader charges", "method": {"name": "r²SCAN, with Bader's analysis of the density", "program": "our DFT code", "known_error": "In our tests on over 100 crystals, our DFT code's and VASP's mean charges of an element differed by 0.01 e in the median, and by about 0.3 e at most, in perchlorates, where our DFT code's match a calculation with all the electrons."}, "notes": ["Sites are numbered by element in the order of the structure's list, and are given only where an element's atoms differ by 0.05 e or more.", "A Bader charge is not an oxidation state: in a salt it's usually smaller, and in an alloy it also counts how the atoms share the space.", "Our own script averages the atoms' charges, and gives any maximum of the density on a bond between two like atoms of a non-metal or metalloid to those atoms.", "Electrons between the atoms, as in an electride, count as an atom's unless the density has a maximum there.", "The values leave out spin–orbit coupling.", "The remaining notes are on the crystal's structure and ground state.", "r²SCAN can give a metal moments that are too large, or that the real one lacks, and can choose the wrong order."], "values": {"mean_charges_e": {"Mn": 0.97, "Pd": -0.23, "Pt": -0.58}, "charges_of_unlike_sites_e": {"Pd1": -0.31, "Pd2": -0.23, "Pd3": -0.14}, "mean_basin_volumes_Å3": {"Mn": 10.7, "Pd": 15.8, "Pt": 18.1}}, "structure": {"cell": {"a": 11.748, "b": 3.848, "c": 6.246, "beta": 108.34}, "sites": [["Mn", "4i", 0.443, 0, 0.6714], ["Pd", "4i", 0.1074, 0, 0.6633], ["Pd", "4i", 0.2207, 0, 0.3359], ["Pd", "4i", 0.3333, 0, 0.9982], ["Pt", "2a", 0, 0, 0]], "relaxed_in": "r²SCAN", "starting_structure": "a calculated one from the Alexandria database"}, "ground_state": {"method": "r²SCAN", "program": "our DFT code", "energy_above_hull_meV_per_atom": 12, "magnetic_order": "antiferromagnetic"}, "run_times": {"this_property": ["Our DFT code, r²SCAN single point with Bader charges (18 atoms, 432 k-points, spin-polarised): 84 s on 16 vCPUs (AMD EPYC)."]}}